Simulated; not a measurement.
{"formula": "ScCu3", "space_group": "R-3m", "property": "relaxed structure and formation energy", "method": {"name": "r²SCAN", "program": "dft", "known_error": "On alloys and other crystals with few anions or none in our tests, it missed measured formation enthalpies by 0.05 eV per atom and volumes by 1.5% on average. Its competing phases and elements may have used any of our builds. Put on one zero, their energies agreed within 0.13 meV per atom in nine of ten, but about one magnetic run in fifty ended in another state."}, "notes": ["A learned potential took the relaxation's first steps, and DFT finished it. No distortion of lower symmetry was looked for, except any that an order of spins or orbitals brings, so the crystal may be unstable against one.", "The hull is built from a list of measured and predicted phases of these elements, in the same method. Most of those were relaxed by a learned potential and then loosely by DFT, which in a few left the potential's cell as it was.", "In our tests the cohesive energies of 22 transition metals missed by 0.4 eV per atom on average, and a compound carries its elements' errors in proportion.", "The states at the Fermi level are averaged over about 0.1 eV.", "A label such as Sc1 counts that element's sites, in the structure's order.", "The formation energy is relative to hcp Sc (ferromagnetic in r²SCAN, unlike the real metal; the moments lower that metal by about 40 meV per Sc atom) and fcc Cu."], "structure": {"cell": {"a": 4.915, "c": 24.341}, "sites": [["Sc", "3a", 0, 0, 0], ["Sc", "6c", 0, 0, 0.1413], ["Cu", "3b", 0, 0, 0.5], ["Cu", "6c", 0, 0, 0.3329], ["Cu", "18h", 0.1657, 0.8343, 0.2498]], "relaxed_in": "r²SCAN", "before_relaxation": {"source": "a calculated one from the Open Quantum Materials Database", "space_group": "R-3m", "cell": {"a": 4.949, "c": 24.494}, "sites": [["Sc", "3a", 0, 0, 0], ["Sc", "6c", 0, 0, 0.1408], ["Cu", "3b", 0, 0, 0.5], ["Cu", "6c", 0, 0, 0.3331], ["Cu", "18h", 0.1659, 0.8341, 0.2499]]}}, "values": {"formation_energy_eV_per_atom": -0.193, "energy_above_hull_meV_per_atom": 32, "cohesive_energy_eV_per_atom": 4.12, "band_gap_eV": 0.0, "states_at_fermi_level_per_eV_per_atom": 0.67, "unenhanced_sommerfeld_coefficient_mJ_per_K2_per_mol_of_atoms": 1.58, "density_g_per_cm3": 6.91, "volume_Å3_per_atom": 14.15, "magnetic_order": "none", "dimensions_of_bonding": 3, "is_polar": false, "nearest_neighbours_Å": {"Cu–Cu": 2.44, "Sc–Cu": 2.83}, "neighbours": {"Sc1": "18 Cu (6 at 2.84 and 12 at 3.19 Å) and 2 Sc at 3.44 Å", "Sc2": "12 Cu (6 at 2.83, 3 at 2.90 and 3 at 2.99 Å) and 4 Sc (3 at 3.09 and 1 at 3.44 Å)", "Cu1": "6 Cu at 2.48 Å and 6 Sc at 2.90 Å [icosahedron]", "Cu2": "9 Cu (3 at 2.47, 3 at 2.49 and 3 at 2.84 Å) and 3 Sc at 2.84 Å", "Cu3": "7 Cu at 2.44 to 2.49 Å and 5 Sc (2 at 2.83, 1 at 2.99 and 2 at 3.19 Å) [icosahedron]"}, "lowest_mixture_of_other_formulas": [{"formula": "Sc2Cu7", "space_group": "C2/m", "share_of_atoms": 0.75, "formation_energy_eV_per_atom": -0.219, "structure_is_from": "our own calculations"}, {"formula": "ScCu2", "space_group": "I4/mmm", "share_of_atoms": 0.25, "formation_energy_eV_per_atom": -0.245, "structure_is_from": "the Materials Project"}], "energy_above_that_mixture_meV_per_atom": 32}, "notes_on_the_results": {"notes": ["Another structure of this formula, one from OQMD in space group Pmmn, lies 2 meV per atom above the crystal, which counts as a tie, and its volume is about 2% smaller.", "No lower state came from starting with parallel or opposed spins."]}, "run_times": {"relaxation_and_ground_state": ["The learned potential PET-MAD, first guess at the structure, which DFT may not use (12 atoms): 9 s on 4 vCPUs (AMD EPYC).", "r²SCAN single point, 9 runs (12 atoms): from 12 s (64 k-points, spin-polarised) to 40 s (196 k-points, spin-polarised, light settings) on 4 vCPUs (Intel Xeon), summing to 3.5 min.", "r²SCAN single point, 3 runs (24 atoms, spin-polarised, light settings): from 11 s (98 k-points) to 36 s (128 k-points) on 16 vCPUs, summing to 62 s.", "r²SCAN relaxation, 2 runs (12 atoms): 16 s (256 k-points, 5 steps) and 17 s (500 k-points, 4 steps) on 16 vCPUs (Intel Xeon).", "r²SCAN single point with band energies (12 atoms, 256 k-points, bands at 150 k-points): 22 s on 16 vCPUs (Intel Xeon).", "Together these used 46 vCPU-minutes."]}}